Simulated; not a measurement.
{"formula": "YMnO3", "space_group": "P6_3cm", "property": "relaxed structure and ground state", "method": {"name": "LAK", "program": "VASP 6.6.1", "in_general": "The crystal is relaxed with density functional theory in VASP, a plane-wave PAW code, using LAK, a meta-GGA functional, with spin. DFT starts from a learned potential's guess (PET-MAD or PET-OMat) where that lies near the starting structure, and from the starting structure too where the guess goes far. A few collinear magnetic orders are tried wherever a moment survives, and the relaxation keeps the starting symmetry unless such an order lowers it. All this is at 0 K, for perfectly ordered crystals, without zero-point energy, spin–orbit coupling, a Hubbard U or long-range dispersion forces. VASP gives the energies, forces and stresses, and our own optimiser moves the atoms and the cell, with the stress corrected for the finite cutoff."}, "structure": {"cell": {"a": 6.183, "c": 11.537}, "sites": [["Y", "2a", 0, 0, 0], ["Y", "4b", "1/3", "2/3", 0.0429], ["Mn", "6c", 0.3337, 0, 0.2747], ["O", "2a", 0, 0, 0.2978], ["O", "4b", "1/3", "2/3", 0.256], ["O", "6c", 0.3073, 0, 0.112], ["O", "6c", 0.359, 0, 0.4373]], "relaxed_in": "LAK", "starting_structure": "a measured one from the Crystallography Open Database", "before_relaxation": {"space_group": "P6_3cm", "cell": {"a": 6.139, "c": 11.407}, "sites": [["Y", "2a", 0, 0, 0], ["Y", "4b", "1/3", "2/3", 0.0408], ["Mn", "6c", 0.3352, 0, 0.2743], ["O", "2a", 0, 0, 0.2961], ["O", "4b", "1/3", "2/3", 0.2557], ["O", "6c", 0.3083, 0, 0.1116], ["O", "6c", 0.3587, 0, 0.4371]]}}, "values": {"volume_Å3_per_atom": 12.73, "density_g_per_cm3": 5.0, "formation_energy_eV_per_atom": -3.066, "band_gap_eV": 1.13, "least_direct_gap_eV": 1.13, "magnetic_order": "ferrimagnetic", "net_spin_moment_μB_per_formula_unit": 1.33, "largest_atomic_spin_moment_μB": 3.25}, "measured": ["Measured at 293 K: a = 6.139 Å and c = 11.407 Å (Acta Crystallographica C, 2001; COD 2011820). The relaxed volume is 2.6% larger. In the measured cell, the relaxed fractional coordinates put every atom within 0.02 Å of its measured place."], "notes_on_the_results": {"notes": ["Relaxed YMnO₃: space group P6_3cm, 30 atoms in the primitive cell, 12.73 Å³ per atom, 5.00 g/cm³", "Neighbours: Y1 and Y2 have 7 O at 2.29 to 2.46 Å [more O from 3.31 Å]. Mn has 5 O (2 at 1.88, 2 at 2.07 and 1 at 2.08 Å) [MnO₅ trigonal bipyramid]. O1 and O2 have 3 Mn at 2.07 to 2.08 Å and 1 Y at 2.33 to 2.46 Å. O3 and O4 have 1 Mn at 1.88 Å and 3 Y at 2.29 to 2.33 Å. The shortest Y–Mn distance is 3.32 Å, Mn–Mn 3.57 Å and Y–Y 3.57 Å.", "Formation energy: −3.066 eV per atom, from hcp Y (space group P6_3/mmc, ferromagnetic in LAK, unlike the real metal), antiferromagnetic δ-Mn (space group Im-3m, not its usual form) and O₂ molecules.", "Magnetism: undecided, since the lowest states are too close to rank with confidence. One has opposed spins and no net moment, and the results here are for another, which is ferrimagnetic, with a net moment of 1.33 μB per formula unit (μ₀M = 0.244 T). Spins are opposed in 2/3 of the Mn–Mn pairs at 3.57 Å. The moments within atomic spheres, whose radii are about 0.4 of each atom's shortest bond and so grow with it, are Mn 3.25 and −3.19 μB.", "This is the lowest state found from ten collinear starts. On the structure relaxed from parallel spins, rougher runs with fewer k-points give the states these energies in meV per Mn, by the share of Mn–Mn pairs that are opposed: this order (2/3 at 3.58 Å and 4/9 at 6.12 Å), −28; 2/3 at 3.58 Å and 5/9 at 6.12 Å, −28; 4/9 at 3.58 Å and 7/9 at 6.12 Å, −15.5; 1/3 at 3.58 Å and 1/3 at 6.12 Å, −13.3; parallel, 0. With each relaxed and with the full k-points, this state lies 29 meV per Mn below parallel spins. The list leaves out further states, from −13.1 up. In the list, the states at −13.3 and 0 are metals.", "Band gap (LAK): 1.13 eV, direct, at Γ. Both edges belong to the majority spin."], "on_the_method": {"caveats": ["Its ground state is ferrimagnetic by opposed spins, unequal in size or number, on sites that are all alike in the starting structure."]}}, "run_times": {"this_calculation": ["VASP, LAK single point (30 atoms, 18 k-points, spin-polarised, light settings): 21 min on 4 vCPUs (AMD EPYC).", "VASP, LAK single point, 17 runs (spin-polarised): from 9.9 min (30 atoms, 75 k-points, light settings) to 48 min (60 atoms, 54 k-points, light settings) on 16 vCPUs, summing to 5.4 h.", "The learned potential PET-OMat, finite-difference Hessian to precondition DFT's relaxation, 3 runs (30 atoms): 10 to 21 s each on 4 vCPUs (AMD EPYC), summing to 47 s.", "VASP, LAK relaxation, 2 runs (30 atoms, spin-polarised): 19 min (18 k-points, 3 steps) and 40 min (75 k-points, 4 steps) on 16 vCPUs (AMD EPYC).", "VASP, LAK relaxation (30 atoms, 18 k-points, spin-polarised, 3 steps): 20 min on 32 vCPUs (AMD EPYC).", "VASP, LAK single point with band energies (30 atoms, 75 k-points, bands at 56 k-points, spin-polarised): 45 min on 16 vCPUs (Intel Xeon).", "Together these used 126 vCPU-hours."]}}